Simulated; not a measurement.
{"formula": "Cd3PI2Br", "space_group": "Pm", "property": "refractive index and optical absorption", "method": {"name": "r²SCAN+rVV10 by independent particles, moved to HSE06's gap, without excitons, local fields, phonons or spin–orbit coupling", "program": "dft", "known_error": "In our tests on 54 crystals with direct gaps over 1.2 eV, it missed the refractive index measured below the gap by 3% on average, while Abbe numbers were about a quarter too high, and absorption near the edge was often only half the measured."}, "notes": ["If p, d or f levels of I form a band edge, spin–orbit coupling mixes them, which can shrink the spread between polarisations.", "The onsets share the error of HSE06's gap. In our tests on 150 semiconductors to which it gave 1 to 4 eV, HSE06 missed the measured gap by 0.3 eV on average, and was up to about 1 eV too narrow in ionic ones.", "The remaining notes are on the crystal's structure and ground state.", "The gap in r²SCAN+rVV10 is typically 20 to 30% too narrow, by our tests."], "caution": "Some of these results are doubtful; see the notes after them.", "structure": {"cell": {"a": 7.127, "b": 4.41, "c": 7.592, "beta": 90.94}, "sites": [["Cd", "1a", 0, 0, 0], ["Cd", "1a", 0.4608, 0, 0.7373], ["Cd", "1b", 0.017, 0.5, 0.5807], ["P", "1a", 0.1155, 0, 0.6958], ["I", "1a", 0.6182, 0, 0.0803], ["I", "1b", 0.1465, 0.5, 0.2116], ["Br", "1b", 0.6207, 0.5, 0.5719]], "relaxed_in": "r²SCAN+rVV10", "starting_structure": "a calculated one, made by putting other elements into a structure from the Materials Project or the Crystallography Open Database and relaxing it with the learned potential PET-OMat"}, "values": {"refractive_index_at_long_wavelengths": 2.24, "electronic_permittivity": 5.01, "refractive_index_at_589_nm": 2.42, "refractive_index_at_589_nm_by_polarisation": {"at 21° from a": 2.39, "at 22° from c": 2.44, "along b": 2.44}, "birefringence_at_long_wavelengths": 0.015, "birefringence_at_589_nm": 0.055, "abbe_number": null, "onset_of_direct_absorption_at_1_per_μm_eV": 2.29, "onset_above_band_gap_eV": 0.11, "onset_of_direct_absorption_at_10_per_μm_eV": 3.28, "direct_absorption_at_589_nm_per_μm": 0, "efficiency_of_an_ideal_solar_cell_0.5_μm_thick_by_direct_absorption_percent": 15.7}, "ground_state": {"method": "r²SCAN+rVV10", "program": "dft", "energy_above_hull_meV_per_atom": 32, "magnetic_order": "none"}, "notes_on_the_results": {"notes": ["Every transition is moved up by 0.51 eV, which makes the least direct gap 2.19 eV, as in HSE06. That is also its band gap.", "The transition across r²SCAN+rVV10's least direct gap, at Γ, is allowed: its Kane energy 2|p|²/m is 1.84 eV, as a mean over polarisations. Another strong transition lies only 0.09 eV higher, and isn't counted.", "Some polarisation reaches 1 per μm at 2.21 eV, and at 2.73 eV all of them do, a spread of 0.52 eV. The first polarisation lies along b and the last at 21° from a, 90° apart.", "Up to 9 eV, the mean ε₂, smoothed by 0.1 eV, has peaks of 6.4 at 4.8 eV and 6.8 at 6.7 eV.", "The mean index rises by 0.1469 from 656 to 486 nm, for an Abbe number of 9.7, which doesn't count, since the crystal absorbs at or near those wavelengths.", "Sunlight (AM1.5G) offers 10.9 mA/cm² above the band gap of 2.19 eV, of which a film 500 nm thick on a mirror, with no reflection at its front, absorbs 9.1. With only the radiative loss of a perfect absorber with that gap, a film's efficiency would be 15.7%.", "Spin–orbit coupling, which is left out, narrows the least direct gap by 0.07 eV, and may move the onsets by as much."]}, "run_times": {"this_property": ["HSE06 single point with band energies (7 atoms, 48 k-points, bands at 2 k-points): 16 s on 16 vCPUs (AMD EPYC).", "r²SCAN+rVV10 single point with independent-particle optics (7 atoms, 72 k-points, 36-point k-mesh for the optics, 95 bands, k·p interpolation between the k-points): 48 s on 4 vCPUs (AMD EPYC).", "r²SCAN+rVV10 single point with independent-particle optics (7 atoms, 72 k-points, 1 k-point for the optics, 15 empty bands): 54 s on 4 vCPUs (Intel Xeon).", "Together these used 11 vCPU-minutes."]}}